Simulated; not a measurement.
{"formula": "AgZnF3", "space_group": "Pm-3m", "property": "relaxed structure and formation energy", "method": {"name": "r²SCAN", "program": "dft", "known_error": "On oxides and halides in our tests, it missed measured formation enthalpies by 0.07 eV per atom and volumes by 1% on average. Its competing phases and elements may have used any of our builds. Put on one zero, their energies agreed within 0.13 meV per atom in nine of ten, but about one magnetic run in fifty ended in another state."}, "notes": ["A learned potential took the relaxation's first steps, and DFT finished it. No distortion of lower symmetry was looked for, except any that an order of spins or orbitals brings, so the crystal may be unstable against one.", "The hull is built from a list of measured and predicted phases of these elements, in the same method. Most of those were relaxed by a learned potential and then loosely by DFT, which in a few left the potential's cell as it was.", "In our tests the cohesive energies of 22 transition metals missed by 0.4 eV per atom on average, and a compound carries its elements' errors in proportion.", "The formation energy is relative to fcc Ag, hcp Zn and F₂ molecules.", "A real form can lie above another if it is made at high pressure or temperature. DFT can also misrank two forms, as r²SCAN puts rutile above anatase, and hcp Co above bcc.", "r²SCAN puts Cu's and Ag's filled d levels too high, so such a compound's gap is typically 1 to 2 eV too narrow, and can close."], "structure": {"cell": {"a": 3.984}, "sites": [["Ag", "1a", 0, 0, 0], ["Zn", "1b", 0.5, 0.5, 0.5], ["F", "3c", 0, 0.5, 0.5]], "relaxed_in": "r²SCAN", "before_relaxation": {"source": "a calculated one from the Materials Project", "space_group": "Pm-3m", "cell": {"a": 4.073}, "sites": [["Ag", "1a", 0, 0, 0], ["Zn", "1b", 0.5, 0.5, 0.5], ["F", "3c", 0, 0.5, 0.5]]}}, "values": {"formation_energy_eV_per_atom": -1.995, "energy_above_hull_meV_per_atom": 33, "cohesive_energy_eV_per_atom": 3.39, "band_gap_eV": 2.04, "gap_is_direct": false, "least_direct_gap_eV": 2.92, "density_g_per_cm3": 6.04, "volume_Å3_per_atom": 12.65, "magnetic_order": "none", "dimensions_of_bonding": 3, "is_polar": false, "nearest_neighbours_Å": {"Zn–F": 1.99, "Ag–F": 2.82}, "neighbours": {"Ag": "12 F at 2.82 Å [AgF₁₂ cuboctahedron]", "Zn": "6 F at 1.99 Å [ZnF₆ octahedron]", "F": "2 Zn at 1.99 Å (180° apart) and 4 Ag at 2.82 Å"}, "shortest_distances_of_other_pairs_Å": {"Ag–Zn": 3.45, "Ag–Ag": 3.98, "Zn–Zn": 3.98}, "lowest_mixture_of_other_formulas": [{"formula": "Ag2ZnF4", "space_group": "Pbam", "share_of_atoms": 0.7, "formation_energy_eV_per_atom": -1.78, "structure_is_from": "OQMD"}, {"formula": "ZnF2", "space_group": "P4_2/mnm", "share_of_atoms": 0.3, "formation_energy_eV_per_atom": -2.591, "structure_is_from": "the Materials Project"}], "energy_above_that_mixture_meV_per_atom": 29}, "measured": ["Measured: volume 11.77 Å³/atom (diffraction)."], "notes_on_the_results": {"notes": ["Through its 12 F, Ag shares faces with 6 Ag and 8 Zn, and corners with 12 Ag. Through its 6 F, Zn shares faces with 8 Ag, and corners with 6 Zn (Zn–F–Zn 180°).", "The crystal lies 33 meV per atom above another structure of this formula, one built by analogy in space group R-3c. That structure has a formation energy of −2.028 eV per atom and 12.4 Å³ per atom, and is listed with 10 atoms in its primitive cell. On its own mesh of k-points, that structure's gap is 2.2 eV in r²SCAN.", "The relaxed crystal is itself among the listed phases, one from the Materials Project, and the Materials Project or the COD lists a sample in its space group.", "No moments survive from a start with parallel spins.", "The band gap is indirect, from R to Γ. The least direct gap lies at Γ."]}, "run_times": {"relaxation_and_ground_state": ["r²SCAN single point (5 atoms, 128 k-points, spin-polarised): 5 s on 4 vCPUs (AMD EPYC).", "r²SCAN relaxation, 2 runs (5 atoms): 4 s (686 k-points, 2 steps) and 7 s (128 k-points, 5 steps) on 4 vCPUs.", "r²SCAN single point with band energies, 2 runs (5 atoms, 128 k-points): 3 s (bands at 44 k-points) and 4 s (bands at 4 k-points) on 4 vCPUs (AMD EPYC).", "Together these used 92 vCPU-seconds."]}}